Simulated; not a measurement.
{"material": "amorphous SiO₂/largely crystalline HfO₂ with an oxide layer of 50% Be and 50% Cs", "family": "dipole layers between amorphous silica and largely crystalline hafnia", "design": {"dopant": "Cs", "codopant": "Be", "share": 50}, "added_cations_1e14_per_cm2": {"Be": 3.63, "Cs": 3.63}, "method": "Learned potentials made this structure. NEP89 quenched the two films, and PET-MAD relaxed them, and then, with every mass set to 25 u, melted the middle of the stack at 5000 K, held it at 3200 K for 4.5 ps, cooled it to 1400 K in 9 ps and then to 100 K, and relaxed it. r²SCAN at 500 eV (PAW, Γ point, dipole correction) then relaxed it for up to 12 steps, towards 0.12 eV/Å. Atoms tagged 0 stayed where the potentials put them, and those tagged 2 moved as one body. The undoped stacks' and crystalline oxides' values were calculated beforehand in the DFT code, with the same PAW files. A threshold shift is the vacuum step of a blank, which is the same stack with a layer of HfO₂, less this stack's.", "check_against_measurements": "This method missed its check: for six elements, differences between mean shifts were 0.32 V off, where 0.25 was allowed and predicting no change gives 0.44. That supports a large change's direction, and not its size. The other quantities are unchecked. No measured shift was compared for Be. No measured shift was compared for Cs.", "limits": "There is no silicon channel, gate metal or fixed charge, and the layer was put at the interface by hand. The potentials have no explicit long-range electrostatics. PET-MAD's energies favour large dipoles more than r²SCAN's do, so it probably exaggerates differences between layers. The slab's free faces can set its gap. The melt's height is fixed by an assumed volume for each oxide, which the added thickness mostly repeats.", "note": "This is one small glass. Its step scatters from glass to glass by 0.6 to 1.2 V, depending on the layer, so only the mean of many is a prediction. A state's shares are as the DFT code divides it among the atoms, and another division would give other shares.", "zero_of_the_shifts": "The blank only adds HfO₂ to HfO₂, which should shift nothing, yet its vacuum step lies 0.26 ± 0.05 V from that of the stack with no layer, for an unknown cause. So the zero of these shifts is unsure by about that much, and those from the blank were mostly more negative than the measured ones.", "threshold_shift_of_all_cells_V": {"mean": -1.373, "standard_error": 0.101, "cells": 124, "mean_from_the_stack_with_no_layer": -1.105}, "r2SCAN": {"vacuum_step_hafnia_less_silica_eV": -1.072, "slab_gap_eV": 3.499, "highest_filled_state_shares": {"O": 0.94, "Si": 0.05, "Hf": 0.0, "Be": 0.0, "Cs": 0.01}, "lowest_empty_state_shares": {"O": 0.4, "Si": 0.0, "Hf": 0.6, "Be": 0.0, "Cs": 0.0}, "threshold_shift_V": 0.096, "largest_force_left_eV_per_angstrom": 0.109, "dopants": {"Be": {"effective_coordination_number": 3.03, "oxygen_bond_angstrom": 1.569, "share_of_its_oxygens_on_Si": 0.31, "share_of_its_oxygens_on_Hf": 0.77}, "Cs": {"effective_coordination_number": 6.07, "oxygen_bond_angstrom": 3.139, "share_of_its_oxygens_on_Si": 0.57, "share_of_its_oxygens_on_Hf": 0.46}}, "Si_O_Si_bridges": 45, "oxygens_on_one_Si": 6, "O_O_bonds": 0}, "structure_from_the_learned_potentials": {"cell_angstrom": [10.5, 10.5, 29.0], "elements": "O O O O O O Si O Si Si Si O O O O O Si Si Si O O O O O O Si Si Si O O O Si O O O O Si O O O O Si O O O O Si Si O O Si Si O O Si O O O O O Si Si Si Si O O O Si O O O Si O O Hf O O Hf O Hf O O O Hf O Hf O O O O Hf O Hf Hf Hf Hf O O O O O O Hf O O O Hf O Hf O O O O Hf O O Hf Hf O O O Hf O O Hf O Hf O O O Hf Hf O O O Hf Hf O O O O Hf O O O Be Be Cs O O Cs Be Be Cs Cs O O O", "tags": "10111001101101000101001001100010000101111001000010001111001111100101010121112212222122111221211121121122211112112222121221122112211122122111222111111111111111", "positions_angstrom": [[7.87, 2.709, 9.598], [5.072, 6.774, 6.415], [5.288, 6.526, 9.87], [7.603, 4.647, 11.344], [0.938, 8.17, 11.92], [7.881, 7.636, 6.078], [1.552, 8.604, 6.42], [6.121, 8.418, 11.136], [4.599, 5.145, 9.495], [4.148, 9.952, 6.253], [8.401, 0.56, 11.673], [3.581, 4.77, 10.701], [2.979, 3.093, 6.322], [3.75, 1.332, 12.694], [3.766, 5.393, 8.145], [9.77, 1.144, 8.51], [4.413, 2.364, 6.554], [5.009, 8.167, 12.321], [8.202, 1.289, 8.914], [5.774, 4.068, 9.433], [1.189, 4.68, 7.904], [5.832, 3.13, 6.246], [1.597, 0.145, 12.018], [2.469, 7.542, 7.285], [9.342, 5.638, 5.357], [0.832, 6.631, 11.535], [3.205, 0.137, 11.76], [9.357, 4.074, 5.803], [6.7, 7.83, 8.269], [0.802, 9.751, 7.284], [1.103, 6.458, 9.926], [0.252, 5.694, 8.765], [4.373, 0.968, 5.705], [9.897, 6.681, 7.765], [2.63, 5.498, 5.822], [8.026, 6.942, 10.23], [3.447, 0.871, 8.707], [9.245, 1.874, 11.762], [0.576, 9.813, 9.839], [6.006, 2.661, 11.657], [9.853, 6.035, 11.912], [7.42, 2.819, 6.526], [1.883, 1.278, 8.524], [3.655, 4.033, 13.2], [0.444, 3.66, 5.716], [4.423, 2.023, 8.142], [1.805, 4.212, 6.447], [0.62, 0.262, 8.523], [7.176, 0.559, 12.753], [3.784, 10.035, 7.845], [9.432, 7.019, 6.224], [6.34, 7.835, 6.692], [3.764, 9.157, 11.991], [9.63, 4.892, 9.621], [6.558, 7.502, 9.855], [1.922, 5.808, 12.404], [8.34, 2.939, 5.117], [7.462, 1.465, 7.459], [5.565, 8.473, 13.778], [3.631, 0.61, 10.273], [4.009, 2.524, 13.723], [8.745, 5.612, 10.782], [3.465, 5.328, 12.219], [3.541, 6.37, 6.87], [8.438, 3.956, 7.202], [7.86, 0.201, 10.071], [2.795, 9.296, 5.548], [6.808, 3.438, 10.54], [5.598, 9.187, 6.128], [9.44, 9.781, 12.001], [0.24, 7.899, 5.681], [0.441, 9.635, 11.448], [7.876, 3.072, 21.864], [1.288, 4.993, 19.676], [5.044, 5.109, 18.476], [9.072, 6.273, 18.07], [7.875, 10.073, 21.865], [4.037, 1.318, 22.362], [9.238, 3.03, 18.149], [1.371, 6.567, 23.457], [7.919, 1.32, 23.822], [10.403, 6.569, 22.063], [10.402, 3.069, 22.065], [7.839, 3.056, 19.761], [2.666, 4.818, 23.833], [1.372, 3.067, 23.457], [9.12, 10.416, 18.092], [3.18, 9.661, 17.98], [0.888, 5.169, 16.715], [7.919, 4.82, 23.82], [6.626, 3.067, 23.451], [3.582, 4.445, 16.668], [9.289, 4.818, 22.349], [2.687, 3.024, 19.696], [2.97, 0.392, 16.317], [7.913, 10.184, 19.67], [0.225, 1.318, 23.877], [8.65, 8.317, 20.187], [6.211, 4.244, 16.995], [5.479, 1.317, 23.883], [6.198, 6.836, 18.626], [9.094, 1.39, 20.253], [1.372, 10.067, 23.457], [0.225, 4.819, 23.879], [2.625, 6.571, 21.875], [3.86, 1.238, 20.129], [10.329, 4.766, 18.306], [6.582, 1.586, 19.352], [4.863, 2.972, 16.408], [10.402, 10.068, 22.066], [5.573, 2.455, 14.259], [3.326, 9.525, 15.046], [5.15, 10.068, 22.07], [6.626, 6.567, 23.45], [2.666, 1.321, 23.834], [5.478, 8.317, 23.882], [4.89, 8.386, 18.193], [9.289, 1.318, 22.35], [1.324, 1.164, 19.694], [2.624, 3.072, 21.874], [7.876, 6.572, 21.864], [7.902, 6.469, 19.66], [1.591, 3.069, 17.962], [2.667, 8.32, 23.831], [4.038, 8.318, 22.36], [6.246, 9.552, 18.941], [2.404, 6.662, 19.833], [5.479, 4.818, 23.882], [7.918, 8.319, 23.819], [1.262, 8.284, 19.615], [2.398, 9.908, 19.815], [10.471, 1.358, 18.235], [0.224, 8.317, 23.879], [5.15, 3.068, 22.07], [6.606, 4.654, 19.744], [6.626, 10.067, 23.452], [9.29, 8.318, 22.349], [1.034, 0.586, 16.736], [4.43, 3.062, 18.592], [3.824, 8.364, 20.258], [5.15, 6.567, 22.068], [4.037, 4.817, 22.361], [2.624, 10.074, 21.875], [3.779, 4.853, 20.217], [5.338, 8.397, 16.323], [5.038, 1.562, 18.955], [4.678, 8.76, 15.013], [7.56, 10.346, 15.517], [3.223, 2.185, 15.119], [4.733, 1.122, 17.182], [1.016, 2.978, 11.053], [6.377, 1.837, 12.86], [2.074, 4.244, 16.918], [7.065, 5.996, 14.782], [0.708, 8.0, 16.376], [9.113, 4.8, 20.232], [4.464, 6.581, 12.455], [3.613, 6.651, 18.241]]}, "structure_after_r2SCAN": {"cell_angstrom": [10.5, 10.5, 29.0], "elements": "O O O O O O Si O Si Si Si O O O O O Si Si Si O O O O O O Si Si Si O O O Si O O O O Si O O O O Si O O O O Si Si O O Si Si O O Si O O O O O Si Si Si Si O O O Si O O O Si O O Hf O O Hf O Hf O O O Hf O Hf O O O O Hf O Hf Hf Hf Hf O O O O O O Hf O O O Hf O Hf O O O O Hf O O Hf Hf O O O Hf O O Hf O Hf O O O Hf Hf O O O Hf Hf O O O O Hf O O O Be Be Cs O O Cs Be Be Cs Cs O O O", "tags": "10111001101101000101001001100010000101111001000010001111001111100101010121112212222122111221211121121122211112112222121221122112211122122111222111111111111111", "positions_angstrom": [[7.928, 2.726, 9.57], [5.072, 6.774, 6.415], [5.363, 6.464, 9.87], [7.594, 4.649, 11.302], [1.012, 8.167, 11.913], [7.881, 7.636, 6.078], [1.552, 8.604, 6.42], [6.048, 8.514, 10.996], [4.627, 5.121, 9.478], [4.148, 9.952, 6.253], [8.452, 0.518, 11.652], [3.623, 4.764, 10.7], [2.979, 3.093, 6.322], [3.71, 1.53, 12.726], [3.766, 5.393, 8.145], [9.77, 1.144, 8.51], [4.413, 2.364, 6.554], [5.088, 8.237, 12.298], [8.202, 1.289, 8.914], [5.786, 4.028, 9.358], [1.189, 4.68, 7.904], [5.832, 3.13, 6.246], [1.647, 0.159, 12.05], [2.469, 7.542, 7.285], [9.342, 5.638, 5.357], [0.85, 6.631, 11.521], [3.266, 0.258, 11.821], [9.357, 4.074, 5.803], [6.7, 7.83, 8.269], [0.802, 9.751, 7.284], [1.107, 6.469, 9.911], [0.252, 5.694, 8.765], [4.373, 0.968, 5.705], [9.897, 6.681, 7.765], [2.63, 5.498, 5.822], [8.034, 6.985, 10.267], [3.447, 0.871, 8.707], [9.292, 1.837, 11.739], [0.618, 9.82, 9.843], [6.044, 2.569, 11.533], [9.859, 6.057, 11.903], [7.42, 2.819, 6.526], [1.883, 1.278, 8.524], [3.826, 4.189, 13.232], [0.444, 3.66, 5.716], [4.423, 2.023, 8.142], [1.805, 4.212, 6.447], [0.62, 0.262, 8.523], [7.244, 0.522, 12.739], [3.784, 10.035, 7.845], [9.432, 7.019, 6.224], [6.34, 7.835, 6.692], [3.906, 9.344, 12.176], [9.625, 4.907, 9.619], [6.563, 7.512, 9.843], [1.919, 5.765, 12.374], [8.34, 2.939, 5.117], [7.462, 1.465, 7.459], [5.914, 8.316, 13.645], [3.638, 0.632, 10.285], [4.226, 2.688, 13.718], [8.74, 5.632, 10.775], [3.502, 5.401, 12.193], [3.541, 6.37, 6.87], [8.438, 3.956, 7.202], [7.879, 0.19, 10.062], [2.795, 9.296, 5.548], [6.826, 3.434, 10.477], [5.598, 9.187, 6.128], [9.502, 9.753, 11.99], [0.24, 7.899, 5.681], [0.513, 9.642, 11.45], [8.833, 3.238, 21.763], [2.232, 5.18, 19.532], [5.95, 5.271, 18.334], [9.983, 6.442, 17.961], [8.833, 10.24, 21.764], [4.995, 1.485, 22.26], [10.11, 3.196, 18.05], [2.329, 6.734, 23.355], [8.877, 1.487, 23.72], [11.361, 6.736, 21.961], [11.36, 3.236, 21.963], [8.75, 3.218, 19.668], [3.624, 4.984, 23.731], [2.33, 3.234, 23.356], [9.98, 10.586, 17.993], [4.128, 9.84, 17.931], [1.697, 5.254, 16.545], [8.876, 4.986, 23.718], [7.584, 3.233, 23.35], [4.366, 4.642, 16.618], [10.247, 4.985, 22.248], [3.602, 3.197, 19.596], [3.774, 0.545, 16.314], [8.819, 10.332, 19.572], [1.183, 1.484, 23.776], [9.569, 8.479, 20.074], [7.005, 4.411, 16.753], [6.437, 1.483, 23.781], [7.134, 6.996, 18.467], [10.035, 1.548, 20.142], [2.33, 10.233, 23.356], [1.183, 4.986, 23.777], [3.583, 6.738, 21.774], [4.801, 1.415, 20.024], [11.229, 4.918, 18.201], [7.484, 1.767, 19.252], [5.6, 3.179, 16.227], [11.359, 10.234, 21.964], [5.849, 2.574, 14.071], [4.044, 9.7, 15.022], [6.108, 10.234, 21.968], [7.584, 6.733, 23.349], [3.624, 1.488, 23.732], [6.436, 8.483, 23.781], [5.811, 8.552, 18.085], [10.247, 1.485, 22.248], [2.252, 1.326, 19.654], [3.582, 3.239, 21.773], [8.834, 6.738, 21.763], [8.822, 6.635, 19.544], [2.426, 3.202, 17.903], [3.624, 8.487, 23.73], [4.996, 8.484, 22.258], [7.173, 9.736, 18.78], [3.356, 6.836, 19.735], [6.437, 4.984, 23.781], [8.876, 8.486, 23.718], [2.202, 8.45, 19.536], [3.323, 10.076, 19.739], [11.342, 1.524, 18.232], [1.182, 8.483, 23.778], [6.108, 3.234, 21.968], [7.537, 4.81, 19.574], [7.584, 10.233, 23.35], [10.247, 8.484, 22.248], [1.861, 0.653, 16.778], [5.31, 3.23, 18.463], [4.779, 8.53, 20.158], [6.108, 6.733, 21.966], [4.995, 4.984, 22.26], [3.582, 10.24, 21.774], [4.725, 5.028, 20.112], [6.189, 8.633, 16.192], [5.944, 1.76, 18.837], [5.346, 8.868, 14.949], [8.242, 10.746, 15.566], [3.678, 2.408, 15.225], [5.598, 1.326, 17.006], [1.048, 2.989, 11.081], [6.51, 1.842, 12.767], [2.875, 4.324, 16.772], [8.003, 6.492, 14.904], [1.423, 8.166, 16.223], [10.042, 4.967, 20.126], [4.376, 6.735, 12.347], [4.548, 6.83, 18.135]]}, "run_times": ["melt and quench of 2 cells with the learned potential PET-MAD, 64 runs (158 atoms): 2,095 to 4,221 s each on 4 vCPUs (AMD EPYC, Intel Xeon).", "r²SCAN relaxation, 125 runs (158 atoms): 93 to 1,151 s each on 16 vCPUs (AMD EPYC, Intel Xeon).", "HSE06 single point, 4 runs (158 atoms): 336 to 896 s each on 16 vCPUs (AMD EPYC, Intel Xeon)."]}